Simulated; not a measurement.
{"formula": "NdBN2", "space_group": "R-3c", "property": "relaxed structure and formation energy", "method": {"name": "r²SCAN", "program": "our DFT code", "known_error": "On compounds of trivalent lanthanides with 4f in the core in our tests, it missed measured volumes by 1.5% and five formation enthalpies by 0.1 eV per atom on average. Its competing phases and elements may have used any of our builds. Put on one zero, their energies agreed within 0.13 meV per atom in nine of ten, but about one magnetic run in fifty ended in another state."}, "notes": ["A learned potential took the relaxation's first steps, and DFT finished it. No distortion of lower symmetry was looked for, except any that an order of spins or orbitals brings, so the crystal may be unstable against one.", "The hull is built from a list of measured and predicted phases of these elements, in the same method. Most of those were relaxed by a learned potential and then loosely by DFT, which in a few left the potential's cell as it was.", "A label such as N1 counts that element's sites, in the structure's order.", "The formation energy is relative to double hcp Nd, α-rhombohedral B and N₂ molecules.", "The relaxed crystal is itself among the listed phases, one from the Materials Project.", "Nd is calculated as trivalent, with its 4f electrons held in the core, so their moment and levels are left out. Its PAW file is pslibrary's, regenerated with an added f projector that was set by agreement with VASP.", "Holding 4f in the core leaves false steps in formation energy from one lanthanide to the next. The energy above the hull mostly cancels these steps. A frozen 4f shell overstates the lanthanides' contraction. In our r²SCAN tests against measured cells, insulators' volumes were typically 2% too large with Pr or Nd and 1 to 2% too small with Dy to Tm, against 0.5% too large with Y, La or Lu.", "The gap in r²SCAN is usually too narrow, but the 4f levels that are left out, above all Pr's and Tb's, can really lie inside a wide gap, and make the real one narrower still."], "values": {"formation_energy_eV_per_atom": -1.534, "energy_above_hull_meV_per_atom": 0, "band_gap_eV": 2.55, "gap_is_direct": true, "least_direct_gap_eV": 2.55, "density_g_per_cm3": 6.17, "volume_Å3_per_atom": 12.31, "magnetic_order_without_4f_moments": "none", "dimensions_of_bonding": 3, "is_polar": false, "nearest_neighbours_Å": {"B–N": 1.47, "Nd–N": 2.51}, "neighbours": {"Nd": "7 N at 2.51 to 2.67 Å, 4 B (2 at 2.83 and 2 at 3.23 Å) and 8 Nd (2 at 3.44, 2 at 3.65 and 4 at 3.73 Å) [2 more N at 3.46 Å]", "B": "3 N (2 at 1.47 and 1 at 1.48 Å)", "N1": "1 B at 1.48 Å and 5 Nd (2 at 2.52, 1 at 2.59 and 2 at 2.67 Å)", "N2": "2 B at 1.47 Å (118° apart) and 2 Nd at 2.51 Å"}, "lowest_mixture_of_other_formulas": [{"formula": "BN", "space_group": "P6_3/mmc", "share_of_atoms": 0.5, "formation_energy_eV_per_atom": -1.379, "structure_is_from": "the Materials Project"}, {"formula": "NdN", "space_group": "Fm-3m", "share_of_atoms": 0.5, "formation_energy_eV_per_atom": -1.59, "structure_is_from": "the Materials Project"}], "energy_above_that_mixture_meV_per_atom": -49}, "measured": ["Measured: density 6.24 g/cm³ (rhombohedral, calculated from X-ray cell)."], "structure": {"cell": {"a": 12.134, "c": 6.951}, "sites": [["Nd", "18e", 0.4545, 0, 0.25], ["B", "18e", 0.1193, 0, 0.25], ["N", "18e", 0.2409, 0, 0.25], ["N", "18e", 0.8778, 0, 0.25]], "relaxed_in": "r²SCAN", "before_relaxation": {"source": "a calculated one from the Materials Project", "space_group": "R-3c", "cell": {"a": 12.135, "c": 6.947}, "sites": [["Nd", "18e", 0.4545, 0, 0.25], ["B", "18e", 0.1193, 0, 0.25], ["N", "18e", 0.2411, 0, 0.25], ["N", "18e", 0.8778, 0, 0.25]]}}, "notes_on_the_results": {"notes": ["Through its 7 N, Nd shares faces with 2 Nd, edges with 6 Nd and 2 B, and corners with 4 Nd and 5 B. Through its 3 N, B shares edges with 2 Nd, and corners with 5 Nd and 2 B (B–N–B 118°).", "Another structure of this formula, one built by analogy with a form of LaBN₂, in space group P-1, lies 9 meV per atom above the crystal.", "No moments survive from a start with parallel spins.", "The band gap is direct, at Γ."]}, "run_times": {"relaxation_and_ground_state": ["The learned potential PET-OMat, first guess at the structure, which DFT may not use (24 atoms): 7 s on 4 vCPUs (AMD EPYC).", "Our DFT code, r²SCAN single point, 2 runs (24 atoms): 28 s (32 k-points, spin-polarised) and 33 s (135 k-points) on 4 vCPUs (Intel Xeon).", "Our DFT code, r²SCAN relaxation (24 atoms, 32 k-points, 6 steps): 23 s on 4 vCPUs (Intel Xeon).", "Our DFT code, r²SCAN single point with band energies (24 atoms, 32 k-points, bands at 32 k-points): 8 s on 16 vCPUs (Intel Xeon).", "Our DFT code, r²SCAN single point with band energies (24 atoms, 32 k-points, bands at 3 k-points): 16 s on 4 vCPUs (Intel Xeon).", "Together these used 9.3 vCPU-minutes."]}}